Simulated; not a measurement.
{"formula": "CdSeO4", "space_group": "Pmn2_1", "property": "effective masses", "method": {"name": "r²SCAN without spin–orbit coupling or phonons, as the bare bands' conductivity masses, averaged over each edge's carriers at 300 K", "program": "The DFT code and BoltzTraP2 26.3.1", "known_error": "We have no test on bands as narrow as its holes', whose masses depend strongly on the functional, and whose real carriers often hop as small polarons, while in our tests the electrons' masses of 12 semiconductors were 8% off HSE06's."}, "notes": ["A carrier's mass is the harmonic mean over directions.", "The distance to the next band is the least at one k-point, among the states within 0.1 eV of the edge.", "Coordinates of k are in the reciprocal axes of the conventional cell.", "The remaining notes are on the crystal's structure and ground state.", "The gap in r²SCAN is typically 20 to 30% too narrow, by our tests."], "values": {"electron_mass_mₑ": 0.36, "electron_masses_by_direction_mₑ": {"along a": 0.36, "along c": 0.36, "along b": 0.37}, "electron_density_of_states_mass_mₑ": 0.35, "effective_density_of_conduction_states_at_300_K_per_cm3": 5.3e+18, "conduction_bottom_at": "Γ", "distance_to_the_next_conduction_band_eV": 2.63, "hole_mass_mₑ": 4.6, "hole_masses_by_direction_mₑ": {"along b": 2.7, "along a": 6.5, "along c": 8.3}, "hole_density_of_states_mass_mₑ": 7.6, "effective_density_of_valence_states_at_300_K_per_cm3": 5.3e+20, "valence_top_at": "zone-boundary point k = (0, 0.5, 0)", "distance_to_the_next_valence_band_eV": 0.0}, "structure": {"cell": {"a": 6.602, "b": 4.948, "c": 4.968}, "sites": [["Cd", "2a", 0, 0.1024, 0], ["Se", "2a", 0, 0.653, 0.4604], ["O", "2a", 0, 0.3308, 0.3901], ["O", "2a", 0, 0.6895, 0.7883], ["O", "4b", 0.1958, 0.8082, 0.3179]], "relaxed_in": "r²SCAN", "starting_structure": "a calculated one from the Materials Cloud three-dimensional crystals database, as copied in the data set Massive Atomic Diversity"}, "ground_state": {"method": "r²SCAN", "program": "dft", "energy_above_hull_meV_per_atom": 8, "magnetic_order": "none"}, "notes_on_the_results": {"notes": ["The remaining notes are on the crystal's structure and ground state.", "The crystal lies 8 meV per atom above another structure of this formula, one from the Materials Project in space group Cmcm."]}, "run_times": {"this_property": ["r²SCAN single point with band energies, 2 runs (12 atoms, 72 k-points): 21 s (bands at 74 k-points) and 22 s (bands at 72 k-points) on 4 vCPUs (AMD EPYC).", "r²SCAN single point with band energies, 4 runs (12 atoms, 72 k-points): from 14 s to 20 s (both of those: bands at 320 k-points) on 16 vCPUs (AMD EPYC), summing to 69 s.", "BoltzTraP2, band interpolation and Boltzmann transport (12 atoms, 6 bands, 648 irreducible k-points): 26 s on 4 vCPUs (AMD EPYC).", "Together these used 23 vCPU-minutes."]}}